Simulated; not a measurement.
{"formula": "Sr2ScIr4Sn3", "space_group": "P-4m2", "property": "Mössbauer parameters", "of": {"nucleus": "119Sn"}, "method": {"name": "r²SCAN", "program": "dft", "known_error": "In our tests its isomer shifts missed 27 measured ones by 0.12 mm/s on average, and its splittings were typically a quarter off, and too large for tin(II)."}, "notes": ["The parameters are for atoms at rest. Velocities are for the γ ray of 23.87 keV. The splitting has the sign of eQVzz, for the excited level's tabulated quadrupole moment Q of −132 mb (Stone, IAEA, INDC(NDS)-0833, 2021). A site's number counts its element's sites in the structure's order.", "The isomer shift is against CaSnO₃ or SnO₂, from the density at the nucleus by a straight line that is fitted to the measured shifts of 27 sites. How well it ranks similar crystals hasn't been tested.", "Spin–orbit coupling is left out, which can move the gradients at and beside Ir and Sn. In our tests it moved some heavy elements' by next to nothing, and Bi's in Bi₂Se₃ by over half."], "structure": {"cell": {"a": 4.402, "c": 11.396}, "sites": [["Sr", "2g", 0, 0.5, 0.2596], ["Sc", "1a", 0, 0, 0], ["Ir", "1c", 0.5, 0.5, 0.5], ["Ir", "1d", 0, 0, 0.5], ["Ir", "2g", 0, 0.5, 0.8629], ["Sn", "1b", 0.5, 0.5, 0], ["Sn", "2g", 0, 0.5, 0.6266]], "relaxed_in": "r²SCAN", "starting_structure": "a calculated one from the Alexandria database"}, "values": {"sites": {"Sn1": {"isomer_shift_mm_per_s": 1.51, "quadrupole_splitting_mm_per_s": 0.01, "Vzz_1e21_V_per_m2": -0.113, "asymmetry": 0, "Vzz_axis": "along c"}, "Sn2": {"isomer_shift_mm_per_s": 1.55, "quadrupole_splitting_mm_per_s": 0.51, "Vzz_1e21_V_per_m2": -6.18, "asymmetry": 0.11, "Vzz_axis": "along c (towards a neighbouring Ir)"}}, "mean_isomer_shift_mm_per_s": 1.54}, "ground_state": {"method": "r²SCAN", "program": "dft", "energy_above_hull_meV_per_atom": 51, "magnetic_order": "none"}, "notes_on_the_results": {"notes": ["By Löwdin's projections, Sn1's valence shell holds 1.34 s and 2.85 p electrons, of which the p orbital along the axis of Vzz holds 0.95 electrons, and the two across it 0.95 each on average; Sn2's valence shell holds 1.30 s and 2.85 p electrons, of which the p orbital along the axis of Vzz holds 0.99 electrons, and the two across it 0.93 each on average. These counts move charge from anions to cations, so they compare only between sites with like neighbours, and to about 0.03 electron. In our tests an imbalance of under 0.2 electron followed the gradient poorly. In a few test crystals an s electron was worth about +3.6 mm/s of shift, and a p electron −0.4."]}, "run_times": {"this_property": ["r²SCAN single point with electric field gradients (10 atoms, 1,690 k-points): 29 s on 16 vCPUs (AMD EPYC).", "r²SCAN single point with electric field gradients (10 atoms, 800 k-points): 50 s on 4 vCPUs (AMD EPYC).", "r²SCAN single point (10 atoms, 384 k-points): 45 s on 4 vCPUs (AMD EPYC).", "Together these used 14 vCPU-minutes."]}}